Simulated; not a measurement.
{"formula": "CeMgPa2O8", "space_group": "I-4m2", "property": "band gap under pressure", "method": {"name": "r²SCAN, from cells of slightly less and more volume with the shape and atoms relaxed, at 0 K", "program": "dft", "known_error": "In our tests of r²SCAN on nine mostly stiff crystals without moments, the gap's dE/d ln V was on average 1.0 eV from the measured one and its dE/dP 7 meV per GPa, though a soft crystal's error per GPa can be many times that."}, "notes": ["The slopes leave out spin–orbit coupling, which can change them.", "The remaining notes are on the crystal's structure and ground state.", "Few compounds of Pa have been made, so a missing competing phase is likelier than usual.", "Where empty 5f levels set the gap, that in r²SCAN can be far narrower than a hybrid functional's, and we haven't tested it against measurement."], "structure": {"cell": {"a": 5.328, "c": 10.637}, "sites": [["Ce", "2a", 0, 0, 0], ["Mg", "2c", 0, 0.5, 0.25], ["Pa", "2b", 0, 0, 0.5], ["Pa", "2d", 0, 0.5, 0.75], ["O", "16j", 0.2427, 0.2489, 0.6255]], "relaxed_in": "r²SCAN", "starting_structure": "a calculated one from the Alexandria database"}, "values": {"gap_slope_with_pressure_meV_per_GPa": 26.9, "gap_slope_with_log_volume_eV": -5.28, "least_direct_gap_slope_with_log_volume_eV": -5.28, "hydrostatic_bulk_modulus_GPa": 196}, "ground_state": {"method": "r²SCAN", "program": "dft", "energy_above_hull_meV_per_atom": 2, "band_gap_eV": 2.31, "band_gap_with_spin_orbit_eV": 2.23, "magnetic_order": "none"}, "notes_on_the_results": {"notes": ["With 2% less and more volume (steps of 0.02 in ln V), and the shape and atoms relaxed, the pressure changes by +4.09 and −3.76 GPa, which is a bulk modulus of 196 GPa. Each 1% of volume changes a by 0.35% and c by 0.31%.", "The r²SCAN gap changes by +107 meV when squeezed and by −105 meV when stretched, so dE/d ln V is −5.28 eV and dE/dP is 26.9 meV per GPa.", "The gap stays direct, so the least direct gap has nearly the same slope."]}, "run_times": {"this_property": ["r²SCAN relaxation in a fixed cell, 5 runs (12 atoms, 245 k-points): from 10 s to 15 s (both of those: 2 steps) on 16 vCPUs (Intel Xeon), summing to 59 s.", "r²SCAN single point with band energies, 3 runs (12 atoms, 75 k-points, bands at 40 k-points): 19 to 21 s each on 4 vCPUs (Intel Xeon), summing to 59 s.", "Together these used 20 vCPU-minutes."]}}